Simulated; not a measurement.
{"material": "amorphous Ti₀.₇Ga₀.₃O₁.₈₅ on monolayer MoTe₂", "family": "amorphous insulators on monolayer channels", "design": {"channel": "MoTe2", "host": "Ti", "guest": "Ga", "share": 0.3, "nitrogen": 0}, "what": "one cell of amorphous Ti₀.₇Ga₀.₃O₁.₈₅", "formula": "Ga12Ti28O74", "method": "Quenched from the melt with the learned potential PET-MAD, which also gave the vibrations, and relaxed with its cell in r²SCAN (our DFT code). The gap with vibrations is from one snapshot, so its difference from the gap at rest is noisy. A gap is at Γ. It passes over one filled level for every 20 anions, and up to as many empty ones that are spread over fewer than ten atoms. The number of empty levels that are passed over is 3 in r²SCAN, 3 in HSE06, and in dielectric-dependent PBE0 3 at rest and 4 in the snapshot. So those four gaps may not all end on the same level. With 3 empty levels passed over in each, and the same filled ones, the gaps would be 3.46, 4.68, 5.27 and 5.17 eV. Our DFT code is version 0.2.0, and VASP is version 6.6.1, in our patched build r10. PET-MAD gives forces in two ways, as the gradient of its energy and by a quicker direct prediction, which needn't agree with it. This cell was quenched with the gradient, and the glasses in the method's own check against measurements with the direct forces. The optical permittivity is from r²SCAN in VASP.", "check_against_measurements": {"summary": "This method failed its check, against 20 barriers for holes by photoemission on MoS₂ and WS₂ of one or more layers. A change of insulator was 1.31 eV off (root mean square), where 0.5 was allowed and predicting no change gives 1.28. The values were 1.0 eV off, and the worst, one each of TiO₂ and ZnO, 2.5 eV. Three changes of channel on silica were 0.95 eV off, against 0.57. Six conduction edges by internal photoemission were from 0.4 eV too low to 1.4 eV too high. These figures are from before hydrogen was tethered to the anions in the melt. The channel's gap, which the barrier for electrons subtracts, is unchecked, as are the density, the permittivity and the bonds.", "properties": {}}, "caveats": ["By our own rule, a cell is partly crystallised if its cations' strongest Bragg peak is over half a perfect crystal's. Glassy ones have 0.15 to 0.4 of it, and some lie between.", "The hybrid's gaps of these glasses can miss those of real films by about 2 eV either way. Silica's is 9.9 eV against a measured 8.9 (Afanas'ev and Stesmans, 2000)."], "quench_ps": 15.0, "partly_crystallised": false, "density_g_cm3": 3.625, "optical_permittivity_zz": 4.314, "gap_ev": {"r2scan": 3.458, "hse06": 4.678, "dielectric_dependent_pbe0": 5.268, "dielectric_dependent_pbe0_with_vibrations": 5.208}, "cations": {"Ga": {"anions_around": 4.167, "median_bond_angstrom": 1.849}, "Ti": {"anions_around": 4.964, "median_bond_angstrom": 1.905}}, "largest_force_left_ev_angstrom": 0.043, "structure_from_learned_potential": {"lattice_angstrom": [[11.581, 0.0, 0.0], [0.0, 11.581, 0.0], [0.0, 0.0, 11.581]], "sites_fractional": [["O", 0.4655, 0.8989, 0.5383], ["O", 0.7484, 0.258, 0.0303], ["O", 0.6523, 0.0814, 0.1914], ["Ti", 0.8175, 0.9659, 0.4983], ["Ga", 0.1708, 0.7448, 0.0891], ["O", 0.3253, 0.2698, 0.7493], ["O", 0.5103, 0.7882, 0.2517], ["Ti", 0.1596, 0.0103, 0.0862], ["Ti", 0.4125, 0.622, 0.1119], ["O", 0.2878, 0.8354, 0.3836], ["Ga", 0.4245, 0.8547, 0.6827], ["O", 0.9721, 0.5452, 0.5745], ["O", 0.0583, 0.1059, 0.0308], ["Ga", 0.0716, 0.2479, 0.9673], ["Ti", 0.0143, 0.0941, 0.3101], ["Ga", 0.4063, 0.3009, 0.3947], ["Ti", 0.0479, 0.0843, 0.5716], ["O", 0.3499, 0.0789, 0.8896], ["Ti", 0.5714, 0.5592, 0.3577], ["O", 0.4891, 0.4311, 0.4328], ["O", 0.2967, 0.9208, 0.7432], ["O", 0.423, 0.6929, 0.6762], ["Ti", 0.5938, 0.5354, 0.8982], ["Ti", 0.1604, 0.4842, 0.0156], ["O", 0.7731, 0.1711, 0.7612], ["O", 0.3083, 0.5166, 0.0623], ["O", 0.44, 0.5, 0.8233], ["Ga", 0.5265, 0.0554, 0.5009], ["O", 0.0687, 0.7638, 0.4753], ["Ti", 0.7754, 0.1207, 0.1174], ["O", 0.1676, 0.8772, 0.9903], ["O", 0.8215, 0.8444, 0.3923], ["O", 0.789, 0.3537, 0.5882], ["O", 0.3255, 0.3077, 0.2501], ["O", 0.1154, 0.3902, 0.6256], ["Ti", 0.8368, 0.4022, 0.9989], ["Ti", 0.5674, 0.6532, 0.6085], ["O", 0.9357, 0.8522, 0.9091], ["O", 0.0932, 0.9681, 0.2263], ["O", 0.0993, 0.6238, 0.0214], ["O", 0.5241, 0.8805, 0.8148], ["O", 0.9954, 0.2275, 0.5573], ["O", 0.7108, 0.6219, 0.2915], ["Ti", 0.1385, 0.8558, 0.3683], ["O", 0.9043, 0.7658, 0.1361], ["O", 0.4419, 0.0875, 0.6445], ["O", 0.9333, 0.9778, 0.6279], ["O", 0.6829, 0.027, 0.5237], ["O", 0.9013, 0.1196, 0.2045], ["O", 0.1056, 0.0081, 0.4347], ["Ti", 0.0366, 0.6808, 0.6088], ["Ti", 0.9456, 0.3821, 0.548], ["O", 0.4752, 0.2655, 0.0582], ["O", 0.9218, 0.6176, 0.3093], ["Ti", 0.8098, 0.7508, 0.2657], ["O", 0.6414, 0.5277, 0.5432], ["O", 0.2143, 0.3044, 0.0259], ["O", 0.6049, 0.3605, 0.8572], ["O", 0.9003, 0.0734, 0.4227], ["Ga", 0.7385, 0.0508, 0.8511], ["Ti", 0.2181, 0.4752, 0.5481], ["O", 0.1204, 0.7407, 0.2439], ["Ga", 0.4759, 0.9954, 0.9257], ["O", 0.1593, 0.5148, 0.4003], ["O", 0.2877, 0.0894, 0.1266], ["O", 0.4972, 0.9396, 0.0679], ["O", 0.1882, 0.6143, 0.6413], ["O", 0.0836, 0.8099, 0.7317], ["O", 0.475, 0.5504, 0.2422], ["O", 0.2791, 0.7012, 0.8605], ["O", 0.5098, 0.6812, 0.4507], ["O", 0.7301, 0.5121, 0.9819], ["Ti", 0.309, 0.5871, 0.7661], ["Ti", 0.8267, 0.8432, 0.0236], ["Ti", 0.178, 0.3611, 0.3103], ["Ti", 0.5734, 0.9294, 0.1987], ["O", 0.7182, 0.8552, 0.1727], ["O", 0.5774, 0.3241, 0.6506], ["Ga", 0.0752, 0.5934, 0.2864], ["Ti", 0.6276, 0.3712, 0.5036], ["O", 0.6311, 0.6272, 0.7747], ["Ga", 0.4461, 0.3709, 0.7264], ["O", 0.0831, 0.229, 0.8164], ["Ga", 0.1778, 0.3375, 0.7641], ["O", 0.8373, 0.3821, 0.834], ["O", 0.0044, 0.3899, 0.9984], ["O", 0.9306, 0.3976, 0.3972], ["Ga", 0.5971, 0.248, 0.9671], ["Ti", 0.319, 0.0995, 0.7318], ["O", 0.3234, 0.7451, 0.1191], ["Ti", 0.3323, 0.2382, 0.1026], ["O", 0.7979, 0.0125, 0.9988], ["O", 0.3529, 0.4681, 0.6277], ["O", 0.5228, 0.2109, 0.4456], ["O", 0.5233, 0.6249, 0.0002], ["O", 0.8914, 0.7347, 0.6753], ["O", 0.2613, 0.334, 0.4532], ["O", 0.691, 0.4127, 0.3575], ["Ti", 0.6593, 0.7952, 0.7942], ["O", 0.7174, 0.7707, 0.9392], ["O", 0.763, 0.9184, 0.7698], ["O", 0.5047, 0.9781, 0.3475], ["Ti", 0.8268, 0.4821, 0.3], ["Ti", 0.735, 0.3163, 0.7411], ["Ga", 0.2005, 0.8352, 0.8344], ["O", 0.1244, 0.4648, 0.1965], ["O", 0.2018, 0.4746, 0.8469], ["O", 0.5962, 0.1012, 0.9036], ["Ti", 0.4464, 0.8289, 0.389], ["O", 0.0937, 0.2296, 0.3014], ["O", 0.6482, 0.7798, 0.6276], ["O", 0.178, 0.0931, 0.6506], ["O", 0.8481, 0.4283, 0.1625], ["Ti", 0.9308, 0.8598, 0.7506]]}, "structure_after_r2scan": {"lattice_angstrom": [[11.603, 0.062, -0.028], [0.062, 11.503, -0.047], [-0.028, -0.047, 11.537]], "sites_fractional": [["O", 0.4657, 0.8986, 0.5414], ["O", 0.7471, 0.2599, 0.0278], ["O", 0.6531, 0.0858, 0.1961], ["Ti", 0.8182, 0.9661, 0.503], ["Ga", 0.1707, 0.7435, 0.0899], ["O", 0.326, 0.2714, 0.7528], ["O", 0.5132, 0.7927, 0.2542], ["Ti", 0.1503, 0.0101, 0.0904], ["Ti", 0.4097, 0.6167, 0.1097], ["O", 0.2857, 0.8414, 0.3819], ["Ga", 0.4258, 0.8519, 0.6852], ["O", 0.9718, 0.5442, 0.575], ["O", 0.0518, 0.1055, 0.0271], ["Ga", 0.0667, 0.2473, 0.963], ["Ti", 0.0088, 0.0986, 0.316], ["Ga", 0.4077, 0.2984, 0.3854], ["Ti", 0.0528, 0.0835, 0.5781], ["O", 0.3563, 0.0876, 0.8951], ["Ti", 0.5732, 0.5583, 0.3578], ["O", 0.4885, 0.4288, 0.4264], ["O", 0.3023, 0.9237, 0.7507], ["O", 0.4217, 0.6907, 0.6759], ["Ti", 0.5891, 0.5374, 0.8986], ["Ti", 0.1574, 0.4826, 0.011], ["O", 0.7775, 0.1735, 0.7654], ["O", 0.3066, 0.5117, 0.059], ["O", 0.4377, 0.5001, 0.8251], ["Ga", 0.5277, 0.0551, 0.5044], ["O", 0.0694, 0.7639, 0.4769], ["Ti", 0.7741, 0.1239, 0.1193], ["O", 0.1689, 0.8778, 0.9938], ["O", 0.8234, 0.8427, 0.3973], ["O", 0.7887, 0.3496, 0.583], ["O", 0.3247, 0.3032, 0.2424], ["O", 0.1181, 0.3879, 0.6214], ["Ti", 0.8329, 0.4045, 0.9979], ["Ti", 0.5662, 0.6504, 0.6059], ["O", 0.9389, 0.8551, 0.9137], ["O", 0.0835, 0.9701, 0.2308], ["O", 0.0988, 0.6249, 0.0183], ["O", 0.5275, 0.8778, 0.816], ["O", 0.9986, 0.2248, 0.5504], ["O", 0.712, 0.6225, 0.2935], ["Ti", 0.1354, 0.8572, 0.3694], ["O", 0.9041, 0.7615, 0.1373], ["O", 0.4465, 0.0924, 0.646], ["O", 0.9364, 0.9792, 0.631], ["O", 0.6828, 0.0262, 0.5306], ["O", 0.9008, 0.1291, 0.2059], ["O", 0.102, 0.0096, 0.4394], ["Ti", 0.0376, 0.68, 0.6098], ["Ti", 0.9458, 0.3812, 0.5473], ["O", 0.4749, 0.2624, 0.0575], ["O", 0.9226, 0.6175, 0.3128], ["Ti", 0.8103, 0.7504, 0.2686], ["O", 0.6372, 0.5251, 0.5383], ["O", 0.2102, 0.3015, 0.021], ["O", 0.6004, 0.3596, 0.8541], ["O", 0.8909, 0.0739, 0.422], ["Ga", 0.7423, 0.0513, 0.8524], ["Ti", 0.2214, 0.4715, 0.5449], ["O", 0.1186, 0.7415, 0.2443], ["Ga", 0.4792, 0.9949, 0.9264], ["O", 0.1628, 0.5144, 0.3968], ["O", 0.28, 0.0864, 0.127], ["O", 0.4986, 0.9426, 0.0708], ["O", 0.1884, 0.6125, 0.6405], ["O", 0.0878, 0.8132, 0.7327], ["O", 0.4795, 0.5495, 0.2378], ["O", 0.2799, 0.7011, 0.8623], ["O", 0.5077, 0.6819, 0.4493], ["O", 0.7213, 0.5112, 0.9885], ["Ti", 0.307, 0.5865, 0.765], ["Ti", 0.8274, 0.8415, 0.026], ["Ti", 0.1794, 0.3601, 0.3048], ["Ti", 0.5754, 0.9328, 0.2019], ["O", 0.7206, 0.8574, 0.1754], ["O", 0.5791, 0.3254, 0.6475], ["Ga", 0.0751, 0.5934, 0.2857], ["Ti", 0.6248, 0.3611, 0.4961], ["O", 0.6305, 0.6245, 0.7742], ["Ga", 0.449, 0.369, 0.729], ["O", 0.0781, 0.2289, 0.8107], ["Ga", 0.1765, 0.3355, 0.762], ["O", 0.8312, 0.3924, 0.8304], ["O", 0.0014, 0.3921, 0.9933], ["O", 0.9319, 0.3965, 0.3959], ["Ga", 0.5958, 0.248, 0.9648], ["Ti", 0.3249, 0.102, 0.735], ["O", 0.3217, 0.7414, 0.1264], ["Ti", 0.3304, 0.2316, 0.093], ["O", 0.797, 0.0122, 0.0023], ["O", 0.3548, 0.4659, 0.6277], ["O", 0.528, 0.2129, 0.4439], ["O", 0.5179, 0.6323, 0.9971], ["O", 0.8953, 0.7347, 0.679], ["O", 0.2651, 0.3323, 0.4485], ["O", 0.6925, 0.4118, 0.3554], ["Ti", 0.6636, 0.7924, 0.7929], ["O", 0.7221, 0.766, 0.9388], ["O", 0.7656, 0.9179, 0.7697], ["O", 0.504, 0.9826, 0.3512], ["Ti", 0.8276, 0.4825, 0.3004], ["Ti", 0.7349, 0.3179, 0.7377], ["Ga", 0.2036, 0.8375, 0.8376], ["O", 0.1217, 0.4643, 0.1933], ["O", 0.1985, 0.4746, 0.8444], ["O", 0.5989, 0.0996, 0.9027], ["Ti", 0.4447, 0.8318, 0.3897], ["O", 0.0952, 0.2298, 0.3001], ["O", 0.6508, 0.7756, 0.6273], ["O", 0.1854, 0.0957, 0.6529], ["O", 0.8495, 0.429, 0.1615], ["Ti", 0.9347, 0.8613, 0.755]]}, "run_times": ["r²SCAN and HSE06 on the channel in our DFT code, 2 runs (3 to 12 atoms): 17 to 235 s each on 16 vCPUs (AMD EPYC, Intel Xeon).", "melt and quench of the film with PET-MAD, 16 runs (163 atoms): 2,691 to 2,985 s each on 4 vCPUs (AMD EPYC).", "relaxation of the sheet on the film with PET-MAD and D3, 16 runs (199 atoms): 531 to 1,310 s each on 4 vCPUs (AMD EPYC, Intel Xeon).", "r²SCAN+rVV10 relaxation of the stack in our DFT code, 16 runs (199 atoms): 141 to 781 s each on 16 vCPUs (AMD EPYC, Intel Xeon).", "melt, quench and vibrations of the glass with PET-MAD, on its energy's gradient, 6 runs (114 atoms): 4,845 to 5,196 s each on 4 vCPUs (AMD EPYC).", "r²SCAN relaxation of the glass in our DFT code, 6 runs (114 atoms): 196 to 610 s each on 16 vCPUs (AMD EPYC).", "levels of the glass in our DFT code, once with HSE06 and twice with dielectric-dependent PBE0, 6 runs (114 atoms): 370 to 831 s each on 16 vCPUs (AMD EPYC, Intel Xeon)."]}